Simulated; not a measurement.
{"formula": "La3Ni6Rh2Pt", "space_group": "R-3m", "property": "Bader charges", "method": {"name": "r²SCAN, with Bader's analysis of the density", "program": "our DFT code", "known_error": "In our tests on over 100 crystals, our DFT code's and VASP's mean charges of an element differed by 0.01 e in the median, and by about 0.3 e at most, in perchlorates, where our DFT code's match a calculation with all the electrons."}, "notes": ["Sites are numbered by element in the order of the structure's list, and are given only where an element's atoms differ by 0.05 e or more.", "A Bader charge is not an oxidation state: in a salt it's usually smaller, and in an alloy it also counts how the atoms share the space.", "Our own script averages the atoms' charges, and gives any maximum of the density on a bond between two like atoms of a non-metal or metalloid to those atoms.", "Electrons between the atoms, as in an electride, count as an atom's unless the density has a maximum there.", "The values leave out spin–orbit coupling.", "The remaining notes are on the crystal's structure and ground state.", "The magnetic orders were compared without spin–orbit coupling, which is strong on Rh, and can change which is lowest."], "caution": "The crystal's structure or ground state is in some doubt; see the notes after the results.", "values": {"mean_charges_e": {"La": 1.35, "Ni": -0.3, "Rh": -0.53, "Pt": -1.21}, "charges_of_unlike_sites_e": {"La1": 1.44, "La2": 1.31}, "mean_basin_volumes_Å3": {"La": 19.5, "Ni": 13.8, "Rh": 16.8, "Pt": 21.1}}, "structure": {"cell": {"a": 5.102, "c": 26.032}, "sites": [["La", "3a", 0, 0, 0], ["La", "6c", 0, 0, 0.1356], ["Ni", "18h", 0.1665, 0.8335, 0.2524], ["Rh", "6c", 0, 0, 0.3311], ["Pt", "3b", 0, 0, 0.5]], "relaxed_in": "r²SCAN", "starting_structure": "a calculated one from the Open Quantum Materials Database"}, "ground_state": {"method": "r²SCAN", "program": "our DFT code", "energy_above_hull_meV_per_atom": 91, "magnetic_order": "ferromagnetic", "kind_of_order_is_decided_in_this_method": false}, "notes_on_the_results": {"notes": ["The remaining notes are on the crystal's structure and ground state.", "The magnetic order is undecided, since the lowest states are too close to rank with confidence. DFT often gives a metal weak moments that the real one lacks, so this one's may not be real."]}, "run_times": {"this_property": ["Our DFT code, r²SCAN single point with Bader charges (12 atoms, 512 k-points, spin-polarised): 79 s on 16 vCPUs (Intel Xeon)."]}}